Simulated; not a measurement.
{"formula": "LaAlO3", "space_group": "R-3c", "property": "a dopant's or impurity's charge states, levels and formation energy", "of": {"defect": "Ag on Al's site"}, "series": ["Guests on Al's site in LaAlO3 (R-3c)", "Ag on Al's site in different crystals"], "results": {"r²SCAN": {"method": {"name": "r²SCAN supercell at one k-point, searched from several starting structures in PBEsol, corrected for its size, and set against HSE06's band edges, with the energies of the states that are stable or nearly so from a larger supercell of 200 atoms", "program": "VASP 6.6.1 for the supercells and the alignment of the band edges, and our DFT code for the host's permittivities, gap in HSE06 and competing phases, with our own scripts for the search, the relaxations and the size correction", "known_error": "As it's run here, against 33 measured levels of 4d and 5d metals on a site (21 in Si or Ge), this method was 0.18 eV off on average, or 14% of the gap (35% at worst), and mostly too high, where guessing mid-gap is 26% off. Any that it didn't find in the gap (5) count as at its edge. That passed our mark. The tests of the method as it's run here weren't blind: the calculation, and our rules for which values count, were refined after results on those cases had been seen, though nothing was fitted to them. Formation energies were checked only for 8 interstitial 3d metals in Si, and were 0.43 eV (16%) from measured ones on average, and mostly too low.", "formation_energies": "They are VASP's, all lowered by 0.09 eV, which is our DFT code's difference from it on single points at a charge of −1, each with its own elements. That is because VASP's PAW files here are lighter."}, "values": {"host_band_gap_in_HSE06_eV": 5.32, "stable_charges": [2, 1, 0, -1, -2], "transition_levels": [{"charges": "+2/+1", "above_valence_band_eV": 1.28, "below_conduction_band_eV": 4.04}, {"charges": "+1/0", "above_valence_band_eV": 1.54, "below_conduction_band_eV": 3.78}, {"charges": "0/-1", "above_valence_band_eV": 2.62, "below_conduction_band_eV": 2.69}, {"charges": "-1/-2", "above_valence_band_eV": 3.22, "below_conduction_band_eV": 2.1}], "formation_energy_with_fermi_level_at_valence_band_top_eV": {"+2": 0.4, "+1": 1.68, "0": 3.22, "-1": 5.84, "-2": 9.06}, "formation_energy_with_fermi_level_in_mid_gap_eV": 3.18, "growth_for_these_energies": {"favours_the_defect": "most", "chemical_potentials_from_elements_at_0_K_eV": {"Ag": 0.0, "Al": -7.22}, "in_equilibrium_with": ["elemental Ag", "O₂ gas at 1000 K and 1 bar", "solid La₂O₃ from the Materials Project"]}, "unpaired_electrons": {"+2": 0, "+1": 1, "0": 2, "-1": 1, "-2": 0}, "capture_of_a_carrier": {"charge_before": 0, "captures": "electron", "zero_phonon_line_eV": 2.69, "relaxation_energy_eV": 1.01, "mean_phonon_energy_meV": 77, "huang_rhys_factor": 13.2, "classical_barrier_to_nonradiative_capture_eV": 0.7, "emission_peak_if_radiative_eV": 1.68, "emission_width_at_300_K_eV": 0.69}}, "bader_charges": {"method": "Bader's partition of r²SCAN's density in our DFT code, on VASP's structures and spins, in units of e. They are usually much smaller than formal charges.", "by_the_cell's_charge": {"+2": {"guest": 1.56, "atom_that_it_replaces": 2.6, "nearest_neighbours": [{"element": "O", "count": 6, "mean_charge": -1.23, "in_the_perfect_crystal": -1.58}]}, "+1": {"guest": 1.42, "atom_that_it_replaces": 2.6, "nearest_neighbours": [{"element": "O", "count": 6, "mean_charge": -1.3, "in_the_perfect_crystal": -1.58}]}, "0": {"guest": 1.27, "atom_that_it_replaces": 2.6, "nearest_neighbours": [{"element": "O", "count": 6, "mean_charge": -1.37, "in_the_perfect_crystal": -1.58}]}, "−1": {"guest": 1.01, "atom_that_it_replaces": 2.6, "nearest_neighbours": [{"element": "O", "count": 6, "mean_charge": -1.43, "in_the_perfect_crystal": -1.58}]}, "−2": {"guest": 0.62, "atom_that_it_replaces": 2.6, "nearest_neighbours": [{"element": "O", "count": 6, "mean_charge": -1.46, "in_the_perfect_crystal": -1.58}]}}}, "second_code": {"method": "Our DFT code repeated the stable states in r²SCAN as single points on VASP's structures and spins, with its own PAW files and its own energies of the elements. It then searched each for a lower electronic state, with the spin free and the atoms held. The structures, the band edges, any change in a larger supercell and any hydrogen-like estimate are taken from the first calculation, so those aren't checked.", "levels_above_valence_band": {"(+2/+1)": {"VASP_eV": 1.28, "dft_eV": 1.31, "difference_as_percent_of_the_gap": 0.6}, "(+1/0)": {"VASP_eV": 1.54, "dft_eV": 1.55, "difference_as_percent_of_the_gap": 0.2}, "(0/−1)": {"VASP_eV": 2.62, "dft_eV": 2.62, "difference_as_percent_of_the_gap": -0.1}, "(−1/−2)": {"VASP_eV": 3.22, "dft_eV": 3.2, "difference_as_percent_of_the_gap": -0.4}}, "formation_energy_from_the_elements_in_mid_gap": {"VASP_eV": 10.5, "dft_eV": 10.41, "difference_as_percent": -0.9}, "search_by_charge": {"+2": "It found no state more than 0.05 eV lower.", "+1": "It found no state more than 0.05 eV lower.", "0": "It found no state more than 0.05 eV lower.", "−1": "It found no state more than 0.05 eV lower.", "−2": "It found no state more than 0.05 eV lower."}}, "g0w0": {"method": "Our DFT code ran G₀W₀ from r²SCAN, without spin–orbit coupling, on the host's own cell, with a k-mesh of 3×3×3, and on the defect's closed shells, with the supercell's 80 sites and one k-point. A closed shell's quasiparticle gives the level with the atoms held, and our own code corrects that for the cell's size, taking its charge as a point. VASP's energy of the relaxation that follows is added where an electron leaves, and subtracted where one arrives. A level that takes several electrons at once is the mean of its steps. These levels weren't converged in the cell's size or checked against measurements, and a d or f level can depend strongly on the functional from which G₀W₀ starts.", "host's_gap_eV": 5.89, "levels": {"(+2/+1)": {"r²SCAN's_level_as_percent_of_HSE06's_gap": 24, "G₀W₀'s_level_above_its_valence_band_eV": 1.17, "as_percent_of_its_gap": 20, "steps": [{"from_charge": 2, "to_charge": 1, "G₀W₀'s_level_with_the_atoms_held_eV": 1.99, "r²SCAN's_relaxation_energy_eV": 0.83, "change_in_a_larger_supercell_eV": 0.01}]}, "(−1/−2)": {"r²SCAN's_level_as_percent_of_HSE06's_gap": 61, "G₀W₀'s_level_above_its_valence_band_eV": 3.17, "as_percent_of_its_gap": 54, "steps": [{"from_charge": -2, "to_charge": -1, "G₀W₀'s_level_with_the_atoms_held_eV": 1.72, "r²SCAN's_relaxation_energy_eV": 1.59, "change_in_a_larger_supercell_eV": -0.15}]}}}}, "HSE06": {"method": {"name": "HSE06 supercell at one k-point, with the atoms relaxed from where r²SCAN left them after a search in PBEsol, and corrected for its size, with r²SCAN's changes of energy in a larger supercell of 200 atoms", "program": "Our DFT code, after the semilocal runs in VASP 6.6.1, with our own scripts for the search, the relaxations and the size correction", "known_error": "As it's run here, against 33 measured levels of 4d and 5d metals on a site (21 in Si or Ge), this method was 0.12 eV off on average, or 10% of the gap (32% at worst), and mostly too high, where guessing mid-gap is 26% off. Any that it didn't find in the gap (6) count as at its edge. That passed our mark. The tests of the method as it's run here weren't blind: the calculation, and our rules for which values count, were refined after results on those cases had been seen, though nothing was fitted to them."}, "values": {"host_band_gap_eV": 5.48, "stable_charges": [2, 1, 0, -1, -2], "transition_levels": [{"charges": "+2/+1", "above_valence_band_eV": 0.98, "below_conduction_band_eV": 4.5}, {"charges": "+1/0", "above_valence_band_eV": 1.21, "below_conduction_band_eV": 4.27}, {"charges": "0/-1", "above_valence_band_eV": 2.3, "below_conduction_band_eV": 3.18}, {"charges": "-1/-2", "above_valence_band_eV": 3.04, "below_conduction_band_eV": 2.44}], "capture_of_a_carrier": {"charge_before": -2, "captures": "hole", "zero_phonon_line_eV": 3.04, "relaxation_energy_eV": 1.71, "mean_phonon_energy_meV": 44, "huang_rhys_factor": 38.9, "classical_barrier_to_nonradiative_capture_eV": 0.26, "emission_peak_if_radiative_eV": 1.33, "emission_width_at_300_K_eV": 0.78}}}, "DD-RSH-CAM": {"method": {"name": "DD-RSH-CAM supercell at one k-point, with the atoms relaxed from where r²SCAN left them after a search in PBEsol, and corrected for its size, with r²SCAN's changes of energy in a larger supercell of 200 atoms", "program": "Our DFT code, after the semilocal runs in VASP 6.6.1, with our own scripts for the search, the relaxations and the size correction", "known_error": "As it's run here, against 31 measured levels of 4d and 5d metals on a site (21 in Si or Ge), this method was 0.17 eV off on average, or 13% of the gap (32% at worst), and mostly too high, where guessing mid-gap is 25% off. Any that it didn't find in the gap (6) count as at its edge. That passed our mark. It gave no value for 2 more. The tests of the method as it's run here weren't blind: the calculation, and our rules for which values count, were refined after results on those cases had been seen, though nothing was fitted to them."}, "values": {"host_band_gap_eV": 6.42, "stable_charges": [2, 1, 0, -1, -2], "transition_levels": [{"charges": "+2/+1", "above_valence_band_eV": 1.4, "below_conduction_band_eV": 5.02}, {"charges": "+1/0", "above_valence_band_eV": 1.49, "below_conduction_band_eV": 4.93}, {"charges": "0/-1", "above_valence_band_eV": 2.82, "below_conduction_band_eV": 3.6}, {"charges": "-1/-2", "above_valence_band_eV": 3.68, "below_conduction_band_eV": 2.74}], "capture_of_a_carrier": {"charge_before": 0, "captures": "electron", "zero_phonon_line_eV": 3.6, "relaxation_energy_eV": 1.19, "mean_phonon_energy_meV": 82, "huang_rhys_factor": 14.5, "classical_barrier_to_nonradiative_capture_eV": 1.23, "emission_peak_if_radiative_eV": 2.41, "emission_width_at_300_K_eV": 0.76}}}}, "formation_energy_from_the_elements_in_mid_gap": {"about": "The guest comes from its element at 0 K, and any atom that it replaces returns to its own, so no compound limits their chemical potentials. The Fermi level is in the middle of HSE06's gap, and each method has its own lowest charge there. The elements have r²SCAN's structures and magnetic orders in each method, but for weak moments and moves worth under 0.05 eV, and any change that r²SCAN found in a larger supercell is added in each. Unless it's noted otherwise, the r²SCAN and rev-vdW-DF2 values are VASP's, shifted by our DFT code's difference from it on single points in r²SCAN. The HSE06 value comes from the same code and supercells as its levels, with no dispersion forces. The rev-vdW-DF2 value comes from single points in VASP on r²SCAN's structures and spins, at each charge within 0.5 eV of the lowest in r²SCAN. HSE06's and rev-vdW-DF2's formation energies haven't been checked against measurements.", "r²SCAN": {"program": "VASP, shifted towards our DFT code", "charge": -1, "energy_eV": 10.41}, "HSE06": {"program": "our DFT code", "charge": -1, "energy_eV": 10.32, "by_charge_with_fermi_level_at_valence_band_top_eV": {"+2": 8.56, "+1": 9.55, "0": 10.76, "−1": 13.06, "−2": 16.1}}, "rev-vdW-DF2": {"program": "VASP, shifted towards our DFT code", "charge": -1, "energy_eV": 10.17}, "agreement": {"on_the_sign": "they agree", "spread_eV": 0.24, "spread_as_percent_of_the_mean_size": 2}}, "explaining_quantities": {"about": "These are for the first supercell, and the charges that came out stable, except those whose energy is only an estimate. Each functional relaxes from the last one's structure, and stops once it's predicted to gain under 8 meV more (16 in r²SCAN, after its first step), so distances may be a few hundredths of an Å off its own minimum, or still the last one's. One k-point can split bonds that should be equal, by as much as 6% for a soft centre in a narrow gap, and so a splitting of that size doesn't show a real distortion. A guest's move off its site may be false too. Orbitals are Kohn–Sham ones at the supercell's one k-point, which misses the band edges, and count from that functional's own valence-band top with no correction for the cell's charge, so they aren't transition levels. The nearest atoms needn't all be bonded.", "host_band_edges_on_r²SCAN's_structure_with_the_mean_potentials_aligned": {"r²SCAN": {"valence_band_top_eV": 0.0, "conduction_band_bottom_eV": 4.39}, "HSE06": {"valence_band_top_eV": -0.78, "conduction_band_bottom_eV": 4.54}}, "host_static_permittivity_in_r²SCAN_principal_values": [26.1, 26.1, 29.2], "r²SCAN": {"moments_and_shares": "within VASP's atomic spheres", "nearest_atoms_of_the_replaced_atom_Å": {"O": [1.9, 1.9, 1.9, 1.9, 1.9, 1.9]}, "by_charge": {"+2": {"nearest_atoms_Å": {"O": [1.97, 1.97, 1.97, 1.98, 1.97, 1.98]}, "guest_off_its_site_Å": 0.0, "largest_move_of_a_host_atom_Å": 0.17, "the_cell's_moment_μB": 0, "highest_filled_orbital": {"eV": -0.15, "percent_on_the_guest": 0}, "lowest_empty_orbital": {"eV": 0.9, "percent_on_the_guest": 36}}, "+1": {"nearest_atoms_Å": {"O": [1.98, 1.98, 1.99, 1.99, 2.1, 2.1]}, "guest_off_its_site_Å": 0.0, "largest_move_of_a_host_atom_Å": 0.28, "the_cell's_moment_μB": 1, "moment_on_the_guest_μB": 0.35, "highest_filled_orbital": {"eV": 0.51, "percent_on_the_guest": 32}, "lowest_empty_orbital": {"eV": 1.08, "percent_on_the_guest": 38}}, "0": {"nearest_atoms_Å": {"O": [2.06, 2.06, 2.07, 2.07, 2.08, 2.08]}, "guest_off_its_site_Å": 0.0, "largest_move_of_a_host_atom_Å": 0.27, "the_cell's_moment_μB": 2, "moment_on_the_guest_μB": 0.81, "highest_filled_orbital": {"eV": 0.73, "percent_on_the_guest": 36}, "lowest_empty_orbital": {"eV": 1.85, "percent_on_the_guest": 47}}, "-1": {"nearest_atoms_Å": {"O": [2.09, 2.09, 2.09, 2.09, 2.21, 2.21]}, "guest_off_its_site_Å": 0.0, "largest_move_of_a_host_atom_Å": 0.36, "the_cell's_moment_μB": 1, "moment_on_the_guest_μB": 0.5, "highest_filled_orbital": {"eV": 1.74, "percent_on_the_guest": 52}, "lowest_empty_orbital": {"eV": 2.33, "percent_on_the_guest": 55}}, "-2": {"nearest_atoms_Å": {"O": [2.08, 2.08, 2.09, 2.38, 2.4, 2.4]}, "guest_off_its_site_Å": 0.46, "largest_move_of_a_host_atom_Å": 0.52, "the_cell's_moment_μB": 0, "highest_filled_orbital": {"eV": 1.71, "percent_on_the_guest": 56}, "lowest_empty_orbital": {"eV": 4.94, "percent_on_the_guest": 0}}}}, "HSE06": {"moments_and_shares": "Hirshfeld's and Voronoi's, in our DFT code", "nearest_atoms_of_the_replaced_atom_Å": {"O": [1.9, 1.9, 1.91, 1.91, 1.91, 1.91]}, "by_charge": {"+2": {"guest_off_its_site_Å": 0.0, "largest_move_of_a_host_atom_Å": 0.15, "the_cell's_moment_μB": 0, "highest_filled_orbital": {"eV": -0.13, "percent_on_the_guest": 0}, "lowest_empty_orbital": {"eV": 2.11, "percent_on_the_guest": 32}}, "+1": {"nearest_atoms_Å": {"O": [1.95, 1.95, 1.96, 1.96, 2.09, 2.09]}, "guest_off_its_site_Å": 0.0, "largest_move_of_a_host_atom_Å": 0.26, "the_cell's_moment_μB": 1, "moment_on_the_guest_μB": 0.36, "highest_filled_orbital": {"eV": 0.43, "percent_on_the_guest": 23}, "lowest_empty_orbital": {"eV": 2.31, "percent_on_the_guest": 36}}, "0": {"nearest_atoms_Å": {"O": [2.06, 2.06, 2.07, 2.07, 2.07, 2.08]}, "guest_off_its_site_Å": 0.0, "largest_move_of_a_host_atom_Å": 0.26, "the_cell's_moment_μB": 2, "moment_on_the_guest_μB": 0.86, "highest_filled_orbital": {"eV": 0.56, "percent_on_the_guest": 25}, "lowest_empty_orbital": {"eV": 2.99, "percent_on_the_guest": 43}}, "-1": {"nearest_atoms_Å": {"O": [2.08, 2.08, 2.09, 2.09, 2.21, 2.21]}, "guest_off_its_site_Å": 0.0, "largest_move_of_a_host_atom_Å": 0.35, "the_cell's_moment_μB": 1, "moment_on_the_guest_μB": 0.54, "highest_filled_orbital": {"eV": 1.49, "percent_on_the_guest": 40}, "lowest_empty_orbital": {"eV": 3.65, "percent_on_the_guest": 53}}, "-2": {"nearest_atoms_Å": {"O": [2.09, 2.09, 2.1, 2.38, 2.39, 2.39]}, "guest_off_its_site_Å": 0.43, "largest_move_of_a_host_atom_Å": 0.51, "the_cell's_moment_μB": 0, "highest_filled_orbital": {"eV": 1.65, "percent_on_the_guest": 46}, "lowest_empty_orbital": {"eV": 6.13, "percent_on_the_guest": 0}}}}, "DD-RSH-CAM": {"moments_and_shares": "Hirshfeld's and Voronoi's, in our DFT code", "nearest_atoms_of_the_replaced_atom_Å": {"O": [1.9, 1.9, 1.9, 1.9, 1.91, 1.91]}, "by_charge": {"+2": {"guest_off_its_site_Å": 0.0, "largest_move_of_a_host_atom_Å": 0.15, "the_cell's_moment_μB": 0, "highest_filled_orbital": {"eV": -0.14, "percent_on_the_guest": 0}, "lowest_empty_orbital": {"eV": 3.3, "percent_on_the_guest": 33}}, "+1": {"nearest_atoms_Å": {"O": [1.95, 1.95, 2.09, 2.09]}, "guest_off_its_site_Å": 0.0, "largest_move_of_a_host_atom_Å": 0.27, "the_cell's_moment_μB": 1, "moment_on_the_guest_μB": 0.36, "highest_filled_orbital": {"eV": 0.25, "percent_on_the_guest": 18}, "lowest_empty_orbital": {"eV": 3.42, "percent_on_the_guest": 37}}, "0": {"nearest_atoms_Å": {"O": [2.05, 2.05, 2.06, 2.06, 2.07, 2.07]}, "guest_off_its_site_Å": 0.0, "largest_move_of_a_host_atom_Å": 0.25, "the_cell's_moment_μB": 2, "moment_on_the_guest_μB": 0.9, "highest_filled_orbital": {"eV": 0.29, "percent_on_the_guest": 18}, "lowest_empty_orbital": {"eV": 4.34, "percent_on_the_guest": 45}}, "-1": {"nearest_atoms_Å": {"O": [2.08, 2.08, 2.08, 2.08, 2.21, 2.21]}, "guest_off_its_site_Å": 0.0, "largest_move_of_a_host_atom_Å": 0.35, "the_cell's_moment_μB": 1, "moment_on_the_guest_μB": 0.58, "highest_filled_orbital": {"eV": 1.31, "percent_on_the_guest": 34}, "lowest_empty_orbital": {"eV": 5.12, "percent_on_the_guest": 57}}, "-2": {"nearest_atoms_Å": {"O": [2.12, 2.12, 2.12, 2.34, 2.35, 2.35]}, "guest_off_its_site_Å": 0.33, "largest_move_of_a_host_atom_Å": 0.48, "the_cell's_moment_μB": 0, "highest_filled_orbital": {"eV": 1.65, "percent_on_the_guest": 44}, "lowest_empty_orbital": {"eV": 7.17, "percent_on_the_guest": 0}}}}}, "structure": {"host": {"relaxed_in": "r²SCAN", "relaxed_by": "our DFT code", "cell": {"a": 5.369, "c": 13.111}, "sites": [["La", "6a", 0, 0, 0.25], ["Al", "6b", 0, 0, 0], ["O", "18e", 0.47, 0, 0.25]], "starting_structure": "a measured one from the Crystallography Open Database"}, "defect_in_r²SCAN": {"supercell_vectors_Å": [[-5.369, 3.1, 8.74], [-5.369, -3.1, -8.74], [0.0, -6.199, 8.74]], "the_16_nearest_atoms_from_the_guest_by_charge_Å": {"+2": [["O", 1.21, -1.07, 1.13], ["O", -1.21, 1.07, -1.13], ["O", 0.31, 1.57, 1.15], ["O", -0.31, -1.57, -1.15], ["O", 1.52, 0.51, -1.15], ["O", -1.53, -0.51, 1.15], ["La", 0.0, 0.0, -3.32], ["La", 0.0, 0.0, 3.32], ["La", -2.78, -1.58, -1.11], ["La", 2.78, 1.58, 1.11], ["La", 2.76, -1.62, -1.11], ["La", -2.76, 1.62, 1.11], ["La", -0.02, -3.2, 1.11], ["La", 0.02, 3.2, -1.11], ["Al", 2.73, 1.58, -2.22], ["Al", -2.73, -1.58, 2.22]], "+1": [["O", -0.24, -1.5, -1.27], ["O", 0.24, 1.5, 1.27], ["O", 1.61, 0.61, -1.0], ["O", -1.61, -0.61, 1.0], ["O", -1.26, 1.17, -1.21], ["O", 1.25, -1.17, 1.21], ["La", 0.02, 0.0, 3.31], ["La", -0.02, 0.0, -3.31], ["La", 2.74, -1.58, -1.09], ["La", -2.74, 1.58, 1.09], ["La", -2.75, -1.56, -1.11], ["La", 2.75, 1.57, 1.11], ["La", 0.01, 3.19, -1.11], ["La", -0.01, -3.19, 1.11], ["Al", -2.71, -1.57, 2.21], ["Al", 2.71, 1.57, -2.21]], "0": [["O", -0.26, -1.58, -1.3], ["O", 0.26, 1.58, 1.3], ["O", 1.67, 0.63, -1.04], ["O", -1.67, -0.63, 1.04], ["O", -1.24, 1.16, -1.2], ["O", 1.24, -1.16, 1.2], ["La", -0.01, -0.01, -3.28], ["La", 0.01, 0.01, 3.28], ["La", -2.72, -1.56, -1.09], ["La", 2.72, -1.57, -1.1], ["La", -2.72, 1.57, 1.1], ["La", 2.72, 1.56, 1.09], ["La", 0.02, 3.17, -1.09], ["La", -0.02, -3.17, 1.1], ["Al", 2.72, -1.58, 2.22], ["Al", -2.72, 1.58, -2.22]], "-1": [["O", -1.3, 1.15, -1.17], ["O", 1.3, -1.15, 1.17], ["O", 1.61, 0.52, -1.23], ["O", -1.61, -0.52, 1.23], ["O", -0.4, -1.78, -1.24], ["O", 0.4, 1.78, 1.24], ["La", 0.01, -0.02, -3.23], ["La", -0.01, 0.02, 3.23], ["La", -2.7, -1.56, -1.09], ["La", 2.7, 1.56, 1.09], ["La", -0.01, -3.13, 1.06], ["La", 0.01, 3.13, -1.06], ["La", 2.7, -1.59, -1.08], ["La", -2.7, 1.59, 1.08], ["Al", -2.72, -1.57, 2.21], ["Al", 2.72, 1.57, -2.22]], "-2": [["O", -0.49, -1.94, -0.55], ["O", 1.91, 0.59, -0.56], ["O", -1.46, 1.38, -0.58], ["O", 1.29, -1.05, 1.71], ["O", -1.59, -0.57, 1.7], ["O", 0.25, 1.69, 1.69], ["La", -0.02, 0.01, -2.93], ["La", 2.71, -1.55, -0.6], ["La", -2.74, -1.54, -0.59], ["La", 0.0, 3.16, -0.6], ["La", 2.61, 1.53, 1.52], ["La", -0.02, -3.03, 1.52], ["La", -2.64, 1.54, 1.52], ["La", -0.01, 0.02, 3.55], ["Al", -0.03, -3.16, -1.76], ["Al", 2.75, 1.59, -1.76]]}}}, "notes": {"on all the methods": ["Charges from +2 to −4 were calculated, in a supercell of 80 atoms whose images lie 10.7 Å apart. There, at one mean-value k-point, away from Γ, VASP relaxed 61 defect structures with PBEsol, and then, with r²SCAN, the best at each charge that the defect held. A relaxation stops, often at its first step in the second functional, once it is predicted to gain under 4 meV more in the first or 8 meV in the second (16 after its first step), and that gain is counted. One that runs out of steps may have up to 50 meV left. The size correction (after Kumagai and Oba) uses a static permittivity of 26 to 29 by axis. Of the structures in PBEsol, 28 began from random distortions, at charges of +2, +1, 0, −1 and −2. Where PBEsol left other forms near the best there, the lowest few were relaxed in r²SCAN too. Last, four in PBEsol began from the best structure of a nearby charge. That stage found no clearly lower state that is counted. Since the first supercell's size can decide between close structures, one more of them, at a charge of 0, was relaxed in r²SCAN in a larger one too. No clearly lower state came of that.", "Only the nearest neighbours are listed, so longer bonds may be left out.", "Every value leaves out spin–orbit coupling, which in r²SCAN hardly changes the host's gap.", "The host was relaxed with its symmetry kept. On a coarser k-mesh that both codes took, VASP's gap with the supercell's PAW files differs from our DFT code's in HSE06 by +0.005 eV (+0.1%), and in DD-RSH-CAM by +0.012 eV (+0.2%).", "DD-RSH-CAM's share of exact exchange comes from the electronic permittivity in r²SCAN, and wasn't made self-consistent. Fitted to the screening in the random-phase approximation on r²SCAN's bands, its inverse range is 1.53 Å⁻¹.", "The search can still miss a lower structure. In 91 settled defects of a random sample, twelve further random starting structures at each charge that they held lowered the least energy at some Fermi level by over 0.1 eV in 11, in r²SCAN's first supercell. The median of those falls was 0.4 eV (17% of the gap), and the largest 1.9 eV. Counting unstable charges too, 27 of 424 states fell by over 0.1 eV. This record's values include no such further random structures.", "To scale any error here, 0.1 eV is 1.9% of this crystal's gap in HSE06. The tests and other runs of ours that the methods' notes cite mostly used earlier builds of the programs."], "on r²SCAN": ["Aligned by the mean electrostatic potential, HSE06's valence-band top lies 0.78 eV below r²SCAN's, and its conduction-band bottom 0.14 eV above r²SCAN's, whose gap is 4.39 eV with the supercell's settings. Unless it is said below, a deep level stays put while those edges move, so its depth changes by that edge's shift.", "With r²SCAN, VASP also relaxed the states that are stable or nearly so in a larger supercell, of 200 atoms whose images lie 14.2 Å apart, and corrected them likewise. That changed their energies by +0.02 eV at +2, +0.03 eV at +1, −0.03 eV at 0, −0.02 eV at −1 and −0.17 eV at −2. The results include those changes, while the structures and the relaxation that follows a capture are the first cell's. Any other charge takes the change of the nearest one that was repeated. Counting from the valence-band top, the first cell alone gave (+2/+1) at 1.28 eV; (+1/0) at 1.60 eV; (0/−1) at 2.61 eV; (−1/−2) at 3.37 eV. A still larger cell might move (−1/−2) by up to as much again, either way.", "At a charge of −2, it has 6 O at 2.08 to 2.40 Å, where Al had 6 O at 1.90 Å, and lies 0.5 Å off the site. At a charge of −1, with one unpaired electron and 49% of the atoms' spin on one Ag, it has 6 O at 2.09 to 2.21 Å, where Al had 6 O at 1.90 Å. At a charge of 0, with two unpaired electrons and 41% of the atoms' spin on one Ag, it has 6 O at 2.07 Å, where Al had 6 O at 1.90 Å. At a charge of +1, with one unpaired electron and 75% of the atoms' spin on one Ag and two O, it has 6 O at 1.98 to 2.10 Å, where Al had 6 O at 1.90 Å. At a charge of +2, it has 6 O at 1.97 Å, where Al had 6 O at 1.90 Å.", "At a charge of 0 the defect can capture an electron from the conduction-band bottom, which frees 2.69 eV. The atoms then move, by 3.0 amu^½ Å in mass-weighted distance, and give 1.01 eV to phonons, so the emission peaks at 1.68 eV. Of that relaxation, 0.38 eV is the correction for the cell's size, mostly for the ions' polarisation beyond it. The motion and its forces are only those within the cell. By the forces that set off that motion, the phonons' mean energy is 77 meV, and so the Huang–Rhys factor is 13. That makes the band 0.66 eV wide at half its height in the cold, and 0.69 eV at 300 K. The two states' parabolas cross 0.70 eV up, which is the classical barrier to capture without light. Any error in HSE06's gap passes into these energies. Stiff modes rule the phonons' mean energy, so the Huang–Rhys factor is a lower bound. This isn't the light of a transition within Ag's own d or f shells, which wasn't calculated. In our tests of an earlier version of this method in GaN, emission peaks were 0.15 to 0.9 eV too low, or 4 to 26% of its gap.", "Where Ag has a partly filled d or f shell, its levels are less sure, since r²SCAN misplaces such a shell. Much of the conduction-band bottom lies on La, whose 4f levels r²SCAN misplaces, so the defect's levels are less sure than usual.", "O₂ is taken as no richer than at 1000 K and 1 bar, and all else is at 0 K. With the Fermi level less than 0.79 eV below the conduction-band bottom its energy is below zero, so it would form until it had pushed the Fermi level back.", "HSE06 often makes so wide a gap too narrow, by a few tenths of an eV or, in the widest, by over 2 eV, so levels may lie further from one edge or both than is given, and one just inside the true gap may be missed. The edges' error also passes into the formation energies of charged states, and of those with a shallow or localised carrier.", "The chemical potentials rest on energies at 0 K in r²SCAN, by our DFT code, of the elements, the host and any competing phases, each relaxed within its symmetry and searched for lower magnetic states in small cells. Those phases were picked from lists of known and predicted crystals by earlier calculations and learned potentials' estimates, so one may have been missed. Unmeasured cells that seem to be only the host with a little of the guest weren't counted."], "on HSE06": ["Our DFT code then relaxed the perfect cell and five of the defect's structures in HSE06, on the same lattice. The perfect cell's atoms moved by up to 0.03 Å, which gained 0.03 eV, and the defect's structures were given the same moves beforehand. The valence-band top and the gap of 5.48 eV are HSE06's by our DFT code for the crystal's own cell, whose atoms were relaxed likewise, but on a k-mesh and with its symmetry kept. That widened the gap by 0.16 eV.", "At each structure's end our DFT code searched for a lower electronic state, with the net spin free. The atoms were held in that search, so it can miss a state that is lower only once they have moved. For the states that count it found none more than 0.03 eV lower.", "With r²SCAN, VASP also relaxed the states that are stable or nearly so in a larger supercell, of 200 atoms whose images lie 14.2 Å apart, and corrected them likewise. That changed their energies by +0.02 eV at +2, +0.03 eV at +1, −0.03 eV at 0, −0.02 eV at −1 and −0.17 eV at −2. HSE06 wasn't run in that cell, and its energies at those charges are given the same changes. A still larger cell might move a level by up to as much again, either way. Any other charge takes the change of the nearest one that was repeated.", "As the Fermi level rises through the gap, the defect's charge goes from +2 to +1, then 0, then −1, then −2. (+2/+1) lies 0.98 eV above the valence-band top and 4.50 eV below the conduction-band bottom. (+1/0) lies 1.21 eV above the valence-band top and 4.27 eV below the conduction-band bottom. (0/−1) lies 2.30 eV above the valence-band top and 3.18 eV below the conduction-band bottom. (−1/−2) lies 3.04 eV above the valence-band top and 2.44 eV below the conduction-band bottom.", "Counting from the valence-band top, the study from r²SCAN's energies, in HSE06's gap of 5.32 eV on r²SCAN's structure, has (+2/+1) at 1.28 eV; (+1/0) at 1.54 eV; (0/−1) at 2.62 eV; (−1/−2) at 3.22 eV.", "At a charge of −2, it has 6 O at 2.09 to 2.39 Å, where Al had 6 O at 1.91 Å, and lies 0.4 Å off the site. At a charge of −1, with one unpaired electron and 52% of the atoms' spin on one Ag, it has 6 O at 2.08 to 2.21 Å, where Al had 6 O at 1.91 Å. At a charge of 0, with two unpaired electrons and 42% of the atoms' spin on one Ag, it has 6 O at 2.07 Å, where Al had 6 O at 1.91 Å. At a charge of +1, with one unpaired electron and 76% of the atoms' spin on one Ag and two O, it has 6 O at 1.95 to 2.09 Å, where Al had 6 O at 1.91 Å.", "The defect's own relaxation in HSE06 gained 0.08 eV at +2, 0.04 eV at +1, 0.02 eV at 0, 0.02 eV at −1 and 0.03 eV at −2.", "At a charge of −2 the defect can capture a hole from the valence-band top, which frees 3.04 eV. The atoms then move, by 6.0 amu^½ Å in mass-weighted distance, and give 1.71 eV to phonons, so the emission peaks at 1.33 eV. Of that relaxation, 0.42 eV is the correction for the cell's size, mostly for the ions' polarisation beyond it. The motion and its forces are only those within the cell. By the forces that set off that motion, the phonons' mean energy is 44 meV, and so the Huang–Rhys factor is 39. That makes the band 0.65 eV wide at half its height in the cold, and 0.78 eV at 300 K. The two states' parabolas cross 0.26 eV up, which is the classical barrier to capture without light. Any error in HSE06's gap passes into these energies. Stiff modes rule the phonons' mean energy, so the Huang–Rhys factor is a lower bound. This isn't the light of a transition within Ag's own d or f shells, which wasn't calculated. This hybrid's light, as it's calculated here, wasn't checked against measurement.", "Where Ag has a partly filled d or f shell, its levels are less sure, since its starting structures and spins come from semilocal functionals, and a hybrid too can misplace such a shell. Much of the conduction-band bottom lies on La, whose 4f levels r²SCAN misplaces, so the defect's levels are less sure than usual.", "The charge +1 is stable by only 0.11 eV, which is within this method's error, so it may not be stable at all. HSE06 often makes so wide a gap too narrow, by a few tenths of an eV or, in the widest, by over 2 eV, so levels may lie further from one edge or both than is given, and one just inside the true gap may be missed."], "on DD-RSH-CAM": ["Our DFT code then relaxed the perfect cell and five of the defect's structures in DD-RSH-CAM, on the same lattice. The perfect cell's atoms moved by up to 0.02 Å, which gained 0.02 eV, and the defect's structures were given the same moves beforehand. The valence-band top and the gap of 6.42 eV are DD-RSH-CAM's by our DFT code for the crystal's own cell, whose atoms were relaxed likewise, but on a k-mesh and with its symmetry kept. That widened the gap by 0.10 eV. DD-RSH-CAM's share of exact exchange falls from 100% at short range to 23% at long range, which is the inverse of the crystal's electronic permittivity, and is half way between at 0.3 Å.", "At each structure's end our DFT code searched for a lower electronic state, with the net spin free. The atoms were held in that search, so it can miss a state that is lower only once they have moved. For the states that count it found none more than 0.03 eV lower.", "With r²SCAN, VASP also relaxed the states that are stable or nearly so in a larger supercell, of 200 atoms whose images lie 14.2 Å apart, and corrected them likewise. That changed their energies by +0.02 eV at +2, +0.03 eV at +1, −0.03 eV at 0, −0.02 eV at −1 and −0.17 eV at −2. DD-RSH-CAM wasn't run in that cell, and its energies at those charges are given the same changes. A still larger cell might move a level by up to as much again, either way. Any other charge takes the change of the nearest one that was repeated.", "As the Fermi level rises through the gap, the defect's charge goes from +2 to +1, then 0, then −1, then −2. (+2/+1) lies 1.40 eV above the valence-band top and 5.02 eV below the conduction-band bottom. (+1/0) lies 1.49 eV above the valence-band top and 4.93 eV below the conduction-band bottom. (0/−1) lies 2.82 eV above the valence-band top and 3.60 eV below the conduction-band bottom. (−1/−2) lies 3.68 eV above the valence-band top and 2.74 eV below the conduction-band bottom.", "Counting from the valence-band top, the study from r²SCAN's energies, in HSE06's gap of 5.3 eV, has (+2/+1) at 1.28 eV; (+1/0) at 1.54 eV; (0/−1) at 2.62 eV; (−1/−2) at 3.22 eV. That puts (+2/+1) 4.04 eV, (+1/0) 3.78 eV, (0/−1) 2.69 eV and (−1/−2) 2.10 eV below HSE06's conduction-band bottom.", "At a charge of −2, it has 6 O at 2.12 to 2.35 Å, where Al had 6 O at 1.90 Å, and lies 0.3 Å off the site. At a charge of −1, with one unpaired electron and 54% of the atoms' spin on one Ag, it has 6 O at 2.08 to 2.21 Å, where Al had 6 O at 1.90 Å. At a charge of 0, with two unpaired electrons and 43% of the atoms' spin on one Ag, it has 6 O at 2.06 Å, where Al had 6 O at 1.90 Å.", "The defect's own relaxation in DD-RSH-CAM gained 0.13 eV at +2, 0.07 eV at +1, 0.03 eV at 0, 0.03 eV at −1 and 0.08 eV at −2.", "At a charge of 0 the defect can capture an electron from the conduction-band bottom, which frees 3.60 eV. The atoms then move, by 2.9 amu^½ Å in mass-weighted distance, and give 1.19 eV to phonons, so the emission peaks at 2.41 eV. Of that relaxation, 0.40 eV is the correction for the cell's size, mostly for the ions' polarisation beyond it. The motion and its forces are only those within the cell. By the forces that set off that motion, the phonons' mean energy is 82 meV, and so the Huang–Rhys factor is 15. That makes the band 0.73 eV wide at half its height in the cold, and 0.76 eV at 300 K. The two states' parabolas cross 1.2 eV up, which is the classical barrier to capture without light. Any error in DD-RSH-CAM's gap passes into these energies. Stiff modes rule the phonons' mean energy, so the Huang–Rhys factor is a lower bound. This isn't the light of a transition within Ag's own d or f shells, which wasn't calculated. This hybrid's light, as it's calculated here, wasn't checked against measurement.", "Where Ag has a partly filled d or f shell, its levels are less sure, since its starting structures and spins come from semilocal functionals, and a hybrid too can misplace such a shell. Much of the conduction-band bottom lies on La, whose 4f levels r²SCAN misplaces, so the defect's levels are less sure than usual.", "The charge +1 is stable by only 0.05 eV, which is within this method's error, so it may not be stable at all. In our tests on oxides of Zn, Cd or main-group metals, DD-RSH-CAM's gap was usually wider than the measured one, in nine of them by 0.7 eV on average. So this gap may be too wide, and levels may lie nearer one edge or both than is given."]}, "run_times": ["HSE06 single point, with a search for lower states, in our DFT code, 2 runs (80 atoms): 240 to 912 s each on 8 vCPUs (AMD EPYC).", "HSE06 relaxation, with a search for lower states, in our DFT code, 6 runs (80 atoms): 300 to 2,296 s each on 8 vCPUs (AMD EPYC, Intel Xeon).", "HSE06 band edges of the host in our DFT code (10 atoms): 9 s on 16 vCPUs (AMD EPYC).", "HSE06 relaxation of the host's own cell in our DFT code (10 atoms): 35 s on 8 vCPUs (Intel Xeon).", "HSE06 band edges of the host in our DFT code (10 atoms): 36 s on 8 vCPUs (Intel Xeon).", "DD-RSH-CAM single point, with a search for lower states, in our DFT code, 2 runs (80 atoms): 349 to 1,014 s each on 8 vCPUs (AMD EPYC).", "DD-RSH-CAM relaxation, with a search for lower states, in our DFT code, 7 runs (80 atoms): 354 to 5,034 s each on 8 vCPUs (AMD EPYC, Intel Xeon).", "DD-RSH-CAM band edges of the host in our DFT code (10 atoms): 19 s on 16 vCPUs (AMD EPYC).", "DD-RSH-CAM relaxation of the host's own cell in our DFT code (10 atoms): 54 s on 8 vCPUs (Intel Xeon).", "DD-RSH-CAM band edges of the host in our DFT code (10 atoms): 38 s on 8 vCPUs (AMD EPYC).", "HSE06 single point of a reference in our DFT code, 2 runs (1 atoms): 11 to 16 s each on 8 vCPUs (AMD EPYC).", "r²SCAN single point, with a search for lower states, in our DFT code, 6 runs (80 atoms): 42 to 266 s each on 8 vCPUs (AMD EPYC, Intel Xeon).", "r²SCAN single point of a reference in our DFT code, 2 runs (1 atoms): 3 to 4 s each on 8 vCPUs (AMD EPYC).", "G₀W₀ of the host in our DFT code (10 atoms): 23 s on 16 vCPUs (Intel Xeon).", "G₀W₀ of a doped supercell in our DFT code, 2 runs (80 atoms): 76 to 241 s each on 16 vCPUs (AMD EPYC, Intel Xeon)."]}